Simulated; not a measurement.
{"formula": "Ba3V1.5P0.5O8", "space_group": "R-3m", "property": "random alloy", "of": {"alloy": "Ba3(V1-xPx)2O8", "x": 0.25}, "method": {"name": "r²SCAN on a special quasirandom cell of 130 atoms, at 0 K and without the entropy of mixing; the gap is HSE06's without spin–orbit coupling, self-consistent on one k-point, plus what a dense mesh adds in the end members, and with degenerate band edges averaged", "program": "The DFT code, and icet 4.0 for the arrangement", "known_error": "In our tests on 35 oxides of early transition metals to which it gave over 4 eV, HSE06's gap was always wider than the measured one, mostly an edge of absorption, by 1.0 eV on average; in 15 alloys, mostly of tetrahedral semiconductors, its bowing was 0.2 eV off on average."}, "notes": ["A point with no name holds a band edge of an end member, and in the alloy may lie on a valley's slope.", "In our tests two codes' mixing energies differed by up to 1.3 meV per atom, which here would be 0.05 eV in the interaction parameter.", "The distances are means over each shared site's 4 nearest atoms.", "The formation energy is relative to bcc Ba, bcc V, black P (measured enthalpies usually start from red P or else from white P, which lies higher) and O₂ molecules.", "Coordinates of k are in the reciprocal axes of the conventional cell."], "structure": {"cell": {"a": 5.745, "c": 21.286}, "sites": [["Ba", "3a", 0, 0, 0], ["Ba", "6c", 0, 0, 0.2062], [{"V": 0.75, "P": 0.25}, "6c", 0, 0, 0.4072], ["O", "6c", 0, 0, 0.3294], ["O", "18h", 0.1584, 0.8416, 0.5662]], "relaxed_in": "r²SCAN", "starting_structure": "one between the relaxed Ba3V2O8 and Ba3(PO4)2, both begun in the structure of Ba3V2O8, which is a measured one from the Crystallography Open Database"}, "values": {"band_gap_eV": 5.32, "band_gap_with_spin_orbit_eV": 5.31, "gap_type": "indirect", "valence_top_at": "zone-boundary point k = (0, 0, 1.5)", "conduction_bottom_at": "zone-boundary point k = (0.5, 0, 0.5)", "least_direct_gap_eV": 5.51, "gaps_to_the_conduction_edge_at_other_points_eV": {"near k = (0.42, 0, 0.93)": 5.38, "near k = (0.26, 0.29, 1.48)": 5.54, "near k = (0.17, 0, 1.47)": 5.54}, "bowing_at_this_x_eV": 3.5, "end_members_gaps_in_this_structure_eV": {"Ba3V2O8": 5.38, "Ba3(PO4)2": 7.0}, "mixing_energy_meV_per_atom": 1.1, "interaction_parameter_eV_per_shared_site": 0.039, "formation_energy_eV_per_atom": -3.146, "density_g_per_cm3": 5.17, "volume_Å3_per_atom": 15.6, "volume_above_vegards_law_percent": 0.0, "mean_nearest_neighbour_distances_Å": {"V–O": 1.71, "P–O": 1.55}}, "ground_state": {"method": "r²SCAN", "program": "dft", "energy_above_hull_meV_per_atom": 1}, "notes_on_the_results": {"notes": ["The bowing is of the gap from zone-boundary point k = (0, 0, 1.5) to zone-boundary point k = (0.5, 0, 0.5), which is 5.38 eV in Ba3V2O8 and 7.76 in Ba3(PO4)2.", "The structure is the supercell's average, in Ba3V2O8's symmetry, and the atoms lie up to 0.14 Å from its sites. A learned potential took the relaxation's first steps, and DFT finished it."]}, "run_times": {"this_property": ["r²SCAN single point, 6 runs (13 atoms): from 4 s (196 k-points) to 13 s (80 k-points) on 4 vCPUs, summing to 61 s.", "r²SCAN relaxation, 2 runs (13 atoms, 6 steps): 14 s (4×4×4 k-mesh) and 17 s (50 k-points) on 4 vCPUs.", "r²SCAN relaxation (130 atoms, 2×2×2 k-mesh, 5 steps): 2.7 min on 16 vCPUs (AMD EPYC).", "r²SCAN single point with band energies, 7 runs (13 atoms): from 7 s (10 k-points, bands at 5 k-points) to 27 s (4×4×4 k-mesh, bands at 49 k-points) on 4 vCPUs, summing to 1.9 min.", "r²SCAN single point with band energies (130 atoms, 1 k-point, bands at 16 k-points): 2.0 min on 16 vCPUs (AMD EPYC).", "The learned potential PET-MAD, first guess at the structure, which DFT may not use (13 atoms): 12 s on 4 vCPUs (Intel Xeon).", "The learned potential PET-MAD, relaxations of the shaken end members, with the choice of their supercell (130 atoms): 47 s on 4 vCPUs (Intel Xeon).", "HSE06 single point with band energies, 4 runs (13 atoms, bands at 5 k-points): from 12 s (25 k-points) to 30 s (10 k-points) on 16 vCPUs (AMD EPYC), summing to 81 s.", "icet and the learned potential PET-MAD, search for a special quasirandom structure, and its relaxation to start DFT from (130 atoms): 43 s on 4 vCPUs (AMD EPYC).", "r²SCAN+SOC single point with band energies, 2 runs (13 atoms, 10 k-points, bands at 5 k-points): 16 to 17 s each on 4 vCPUs (AMD EPYC).", "HSE06 single point with unfolded bands (130 atoms, 1 k-point, bands at 5 k-points): 76 min on 16 vCPUs (AMD EPYC).", "Together these used 22 vCPU-hours.", "Its runs, timed or not, include those on its pure end members."]}}